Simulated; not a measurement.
{"material": "amorphous SiO₂/largely crystalline HfO₂ with an oxide layer of Lu", "family": "dipole layers between amorphous silica and largely crystalline hafnia", "design": {"dopant": "Lu", "codopant": null, "share": 50}, "added_cations_1e14_per_cm2": {"Lu": 7.26}, "method": "Learned potentials made this structure. NEP89 quenched the two films, and PET-MAD relaxed them, and then, with every mass set to 25 u, melted the middle of the stack at 5000 K, held it at 3200 K for 4.5 ps, cooled it to 1400 K in 9 ps and then to 100 K, and relaxed it. r²SCAN at 500 eV (PAW, Γ point, dipole correction) then relaxed it for up to 12 steps, towards 0.12 eV/Å. Atoms tagged 0 stayed where the potentials put them, and those tagged 2 moved as one body. The undoped stacks' and crystalline oxides' values were calculated beforehand in the DFT code, with the same PAW files. A threshold shift is the vacuum step of a blank, which is the same stack with a layer of HfO₂, less this stack's.", "check_against_measurements": "This method missed its check: for six elements, differences between mean shifts were 0.32 V off, where 0.25 was allowed and predicting no change gives 0.44. That supports a large change's direction, and not its size. The other quantities are unchecked. No measured shift was compared for Lu.", "limits": "There is no silicon channel, gate metal or fixed charge, and the layer was put at the interface by hand. The potentials have no explicit long-range electrostatics. PET-MAD's energies favour large dipoles more than r²SCAN's do, so it probably exaggerates differences between layers. The slab's free faces can set its gap. The melt's height is fixed by an assumed volume for each oxide, which the added thickness mostly repeats.", "note": "This is one small glass. Its step scatters from glass to glass by 0.6 to 1.2 V, depending on the layer, so only the mean of many is a prediction. A state's shares are as the DFT code divides it among the atoms, and another division would give other shares.", "zero_of_the_shifts": "The blank only adds HfO₂ to HfO₂, which should shift nothing, yet its vacuum step lies 0.26 ± 0.05 V from that of the stack with no layer, for an unknown cause. So the zero of these shifts is unsure by about that much, and those from the blank were mostly more negative than the measured ones. This layer's mean shift is negative from the blank and positive from the stack with no layer, so the calculation doesn't show which way it moves a threshold.", "threshold_shift_of_all_cells_V": {"mean": -0.252, "standard_error": 0.076, "cells": 128, "mean_from_the_stack_with_no_layer": 0.013}, "r2SCAN": {"vacuum_step_hafnia_less_silica_eV": -0.205, "slab_gap_eV": 4.284, "highest_filled_state_shares": {"Si": 0.0, "O": 0.93, "Hf": 0.04, "Lu": 0.03}, "lowest_empty_state_shares": {"Si": 0.17, "O": 0.65, "Hf": 0.1, "Lu": 0.08}, "threshold_shift_V": -1.036, "largest_force_left_eV_per_angstrom": 0.056, "dopants": {"Lu": {"effective_coordination_number": 5.32, "oxygen_bond_angstrom": 2.193, "share_of_its_oxygens_on_Si": 0.44, "share_of_its_oxygens_on_Hf": 0.65}}, "Si_O_Si_bridges": 41, "oxygens_on_one_Si": 14, "O_O_bonds": 0}, "structure_from_the_learned_potentials": {"cell_angstrom": [10.5, 10.5, 29.0], "elements": "Si Si O O O O Si Si O Si Si Si O O Si O O O O O Si Si Si O Si Si O O Si Si O Si O O O O O Si Si O O O O O O O O O O O Si O Si O O O Si O O O Si O O O O O O O O Si Si O O O O O Hf Hf Hf O O O Hf O O O O O Hf O Hf O Hf O O O O Hf O O Hf O Hf Hf Hf O O Hf Hf O Hf O O O O O Hf O O O O O Hf Hf Hf O Hf O Hf O O O O O O Hf O O O O O Hf O Hf Lu O Lu Lu O O Lu O O O O O O O Lu Lu Lu O Lu O", "tags": "11101110100010000010101010011111000100001110011001001010010111100110010111211111121212222121212112221222111211222212111221212112221111222222112111111111111111111111", "positions_angstrom": [[3.692, 7.518, 12.289], [8.025, 1.132, 9.213], [2.04, 5.756, 9.625], [2.651, 1.291, 7.24], [3.805, 8.305, 10.849], [8.27, 2.11, 12.771], [7.746, 8.437, 11.831], [8.625, 1.405, 6.13], [2.19, 9.925, 13.402], [2.862, 2.906, 7.17], [1.826, 6.92, 8.523], [10.411, 3.842, 6.08], [0.79, 4.028, 17.902], [6.499, 3.457, 7.403], [7.624, 4.631, 7.448], [4.256, 3.054, 6.249], [7.015, 5.874, 6.624], [8.949, 10.359, 5.708], [8.922, 9.4, 16.423], [7.37, 8.236, 5.582], [8.912, 3.622, 12.702], [3.783, 0.12, 7.277], [2.619, 4.287, 9.97], [3.461, 9.398, 6.246], [8.771, 0.73, 12.074], [7.291, 8.768, 8.788], [8.755, 1.414, 7.773], [2.417, 4.179, 13.374], [1.517, 3.25, 12.415], [7.545, 3.964, 10.252], [8.9, 3.984, 11.12], [4.999, 4.688, 12.004], [2.096, 7.242, 5.377], [6.136, 8.044, 7.898], [7.091, 1.838, 5.644], [3.862, 4.216, 10.977], [9.135, 4.276, 6.993], [0.604, 6.722, 5.864], [6.324, 7.329, 6.434], [3.176, 3.6, 8.628], [2.127, 7.202, 12.567], [4.718, 6.267, 12.31], [7.215, 2.439, 9.756], [7.843, 4.937, 9.011], [9.776, 2.42, 5.498], [7.461, 10.152, 12.17], [1.638, 8.337, 9.298], [1.421, 3.504, 6.663], [3.222, 7.095, 7.7], [0.034, 3.54, 13.034], [3.409, 7.758, 6.222], [8.639, 8.682, 7.829], [0.045, 3.725, 16.449], [4.869, 7.239, 5.713], [7.272, 8.152, 10.291], [10.0, 7.893, 5.599], [8.78, 8.806, 6.18], [2.038, 10.291, 10.85], [7.026, 10.352, 9.036], [6.372, 4.571, 11.164], [2.725, 0.36, 12.234], [1.048, 2.56, 15.836], [1.456, 3.51, 10.812], [5.224, 0.85, 7.053], [3.758, 9.966, 8.738], [2.282, 1.846, 12.69], [4.318, 0.338, 11.921], [0.204, 5.249, 5.244], [0.657, 6.54, 7.481], [2.872, 9.242, 9.884], [5.748, 2.313, 6.531], [9.054, 0.81, 10.455], [0.975, 0.816, 18.116], [2.695, 6.357, 15.198], [8.014, 2.52, 23.751], [0.806, 7.983, 17.821], [5.186, 4.235, 19.61], [10.312, 4.188, 19.666], [10.367, 7.855, 19.6], [8.166, 6.635, 15.821], [1.54, 9.947, 16.157], [2.764, 6.025, 23.745], [5.111, 7.786, 19.556], [10.456, 2.523, 23.694], [10.499, 5.186, 15.754], [8.016, 6.019, 23.746], [2.757, 9.524, 23.748], [10.41, 7.776, 21.737], [9.16, 7.772, 23.324], [3.536, 3.855, 16.489], [6.574, 9.52, 22.224], [1.117, 2.534, 20.093], [9.161, 0.769, 23.326], [8.65, 4.599, 18.659], [7.687, 4.266, 21.934], [3.443, 8.086, 17.065], [8.22, 4.708, 13.603], [3.908, 0.771, 23.324], [5.16, 0.77, 21.739], [7.689, 0.768, 21.938], [10.229, 0.797, 19.676], [5.16, 7.769, 21.737], [3.908, 7.773, 23.321], [3.91, 4.272, 23.326], [7.696, 9.575, 18.333], [6.364, 9.509, 20.073], [9.088, 2.478, 19.914], [1.324, 6.025, 22.218], [3.837, 5.902, 16.755], [0.685, 6.024, 20.082], [6.574, 6.019, 22.223], [7.688, 7.771, 21.936], [5.16, 4.27, 21.741], [10.411, 0.771, 21.738], [3.924, 2.68, 19.5], [10.457, 6.024, 23.691], [9.794, 7.65, 16.365], [3.592, 0.694, 17.891], [4.129, 5.93, 18.812], [2.438, 7.775, 21.93], [2.439, 0.774, 21.932], [3.853, 9.362, 19.569], [6.573, 2.517, 22.224], [5.513, 10.083, 13.254], [1.321, 9.524, 22.219], [1.151, 9.496, 20.003], [4.938, 0.759, 19.453], [10.452, 9.524, 23.693], [1.325, 2.523, 22.221], [2.763, 2.524, 23.75], [6.416, 2.543, 20.09], [6.337, 6.043, 20.08], [6.452, 0.779, 18.135], [5.598, 5.976, 15.987], [5.199, 9.52, 23.691], [9.161, 4.268, 23.321], [5.205, 2.52, 23.698], [5.206, 6.024, 23.697], [8.009, 9.52, 23.756], [2.439, 4.273, 21.934], [9.141, 2.891, 16.623], [7.779, 2.623, 18.377], [10.411, 4.269, 21.736], [2.333, 9.557, 18.082], [0.473, 8.803, 12.654], [9.991, 0.149, 12.892], [2.409, 2.511, 18.001], [3.829, 2.863, 14.615], [9.084, 9.526, 19.805], [4.287, 8.477, 13.518], [6.843, 6.128, 14.281], [9.239, 7.956, 11.948], [6.252, 4.006, 17.942], [6.307, 8.018, 17.996], [4.963, 0.902, 14.5], [6.79, 7.976, 13.045], [5.179, 3.996, 13.44], [8.906, 0.819, 18.051], [7.252, 6.016, 17.718], [2.602, 8.527, 15.1], [1.103, 5.744, 14.077], [0.403, 7.814, 14.582], [10.299, 0.734, 16.309], [8.858, 7.421, 18.311]]}, "structure_after_r2SCAN": {"cell_angstrom": [10.5, 10.5, 29.0], "elements": "Si Si O O O O Si Si O Si Si Si O O Si O O O O O Si Si Si O Si Si O O Si Si O Si O O O O O Si Si O O O O O O O O O O O Si O Si O O O Si O O O Si O O O O O O O O Si Si O O O O O Hf Hf Hf O O O Hf O O O O O Hf O Hf O Hf O O O O Hf O O Hf O Hf Hf Hf O O Hf Hf O Hf O O O O O Hf O O O O O Hf Hf Hf O Hf O Hf O O O O O O Hf O O O O O Hf O Hf Lu O Lu Lu O O Lu O O O O O O O Lu Lu Lu O Lu O", "tags": "11101110100010000010101010011111000100001110011001001010010111100110010111211111121212222121212112221222111211222212111221212112221111222222112111111111111111111111", "positions_angstrom": [[3.955, 7.526, 12.194], [8.049, 1.119, 9.21], [2.029, 5.753, 9.61], [2.651, 1.291, 7.24], [4.012, 8.248, 10.716], [8.294, 2.019, 12.672], [7.978, 8.395, 11.776], [8.625, 1.405, 6.13], [2.451, 9.987, 13.404], [2.862, 2.906, 7.17], [1.826, 6.92, 8.523], [10.411, 3.842, 6.08], [1.367, 4.066, 17.827], [6.499, 3.457, 7.403], [7.624, 4.631, 7.448], [4.256, 3.054, 6.249], [7.015, 5.874, 6.624], [8.949, 10.359, 5.708], [9.458, 9.512, 16.404], [7.37, 8.236, 5.582], [9.03, 3.494, 12.672], [3.783, 0.12, 7.277], [2.659, 4.311, 9.973], [3.461, 9.398, 6.246], [8.936, 0.696, 11.983], [7.291, 8.768, 8.788], [8.755, 1.414, 7.773], [2.462, 4.17, 13.31], [1.598, 3.188, 12.384], [7.62, 3.946, 10.263], [8.993, 3.959, 11.107], [5.075, 4.647, 12.013], [2.096, 7.242, 5.377], [6.136, 8.044, 7.898], [7.091, 1.838, 5.644], [3.936, 4.322, 10.922], [9.135, 4.276, 6.993], [0.604, 6.722, 5.864], [6.324, 7.329, 6.434], [3.176, 3.6, 8.628], [2.384, 7.263, 12.466], [4.912, 6.244, 12.312], [7.266, 2.429, 9.755], [7.843, 4.937, 9.011], [9.776, 2.42, 5.498], [7.673, 10.087, 12.096], [1.678, 8.324, 9.322], [1.421, 3.504, 6.663], [3.222, 7.095, 7.7], [0.107, 3.199, 12.988], [3.409, 7.758, 6.222], [8.639, 8.682, 7.829], [0.643, 3.776, 16.372], [4.869, 7.239, 5.713], [7.407, 8.117, 10.265], [10.0, 7.893, 5.599], [8.78, 8.806, 6.18], [2.183, 10.203, 10.901], [7.026, 10.352, 9.036], [6.466, 4.504, 11.209], [2.968, 0.376, 12.196], [1.677, 2.658, 15.681], [1.514, 3.511, 10.795], [5.224, 0.85, 7.053], [3.758, 9.966, 8.738], [2.504, 1.861, 12.571], [4.542, 0.349, 11.808], [0.204, 5.249, 5.244], [0.657, 6.54, 7.481], [2.962, 9.176, 9.882], [5.748, 2.313, 6.531], [9.162, 0.79, 10.36], [1.56, 0.94, 18.098], [3.188, 6.443, 15.146], [8.67, 2.62, 23.709], [1.354, 8.126, 17.747], [5.817, 4.331, 19.583], [10.931, 4.292, 19.617], [10.981, 7.949, 19.556], [8.678, 6.734, 15.773], [2.159, 10.126, 16.148], [3.42, 6.124, 23.703], [5.717, 7.866, 19.53], [11.112, 2.622, 23.652], [10.986, 5.235, 15.709], [8.672, 6.118, 23.704], [3.414, 9.623, 23.707], [11.066, 7.875, 21.695], [9.817, 7.872, 23.282], [3.993, 3.97, 16.548], [7.23, 9.619, 22.182], [1.762, 2.66, 20.052], [9.818, 0.869, 23.284], [9.273, 4.677, 18.581], [8.343, 4.366, 21.892], [3.974, 8.17, 17.025], [8.408, 4.565, 13.64], [4.564, 0.871, 23.282], [5.816, 0.87, 21.697], [8.345, 0.867, 21.896], [10.826, 0.882, 19.655], [5.817, 7.869, 21.695], [4.564, 7.872, 23.279], [4.566, 4.372, 23.284], [8.273, 9.671, 18.334], [6.988, 9.607, 20.042], [9.729, 2.587, 19.88], [1.98, 6.124, 22.176], [4.324, 6.003, 16.745], [1.316, 6.123, 20.012], [7.23, 6.118, 22.181], [8.344, 7.871, 21.894], [5.816, 4.37, 21.699], [11.068, 0.871, 21.696], [4.572, 2.769, 19.541], [11.113, 6.124, 23.649], [10.284, 7.756, 16.367], [4.183, 0.808, 17.909], [4.732, 6.025, 18.792], [3.094, 7.875, 21.888], [3.095, 0.874, 21.89], [4.477, 9.442, 19.527], [7.229, 2.617, 22.182], [5.744, 10.152, 13.174], [1.978, 9.624, 22.177], [1.781, 9.584, 19.953], [5.562, 0.845, 19.441], [11.108, 9.624, 23.651], [1.981, 2.623, 22.179], [3.419, 2.623, 23.708], [7.072, 2.646, 20.051], [6.973, 6.133, 20.02], [7.034, 0.862, 18.097], [6.091, 6.052, 16.02], [5.855, 9.619, 23.65], [9.817, 4.368, 23.279], [5.861, 2.619, 23.656], [5.863, 6.123, 23.655], [8.666, 9.62, 23.715], [3.095, 4.373, 21.892], [9.782, 2.891, 16.559], [8.396, 2.718, 18.355], [11.067, 4.369, 21.694], [2.942, 9.666, 18.06], [0.743, 8.864, 12.596], [10.207, 0.187, 12.763], [3.017, 2.613, 18.12], [3.842, 2.833, 14.712], [9.705, 9.607, 19.777], [4.566, 8.53, 13.364], [7.293, 6.177, 14.316], [9.5, 7.989, 11.852], [6.86, 4.08, 17.905], [6.889, 8.12, 17.961], [5.07, 0.84, 14.452], [7.083, 7.904, 13.012], [5.144, 3.858, 13.39], [9.482, 0.9, 18.061], [7.812, 6.094, 17.706], [3.051, 8.64, 15.067], [1.565, 5.905, 14.066], [0.831, 7.96, 14.582], [10.864, 0.812, 16.31], [9.434, 7.49, 18.303]]}, "run_times": ["melt and quench of 2 cells with the learned potential PET-MAD, 64 runs (164 atoms): 2,737 to 4,659 s each on 4 vCPUs (AMD EPYC, Intel Xeon).", "r²SCAN relaxation, 128 runs (164 atoms): 130 to 1,307 s each on 16 vCPUs (AMD EPYC, Intel Xeon).", "HSE06 single point, 4 runs (164 atoms): 473 to 563 s each on 16 vCPUs (AMD EPYC)."]}